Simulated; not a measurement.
{"formula": "BaAg2CrS4", "space_group": "I222", "property": "refractive index and optical absorption", "method": {"name": "r²SCAN by independent particles, moved to HSE06's gap, without excitons, local fields, phonons or spin–orbit coupling", "program": "dft", "known_error": "We have no test on magnets, and in our tests on 54 other crystals with direct gaps over 1.2 eV, it missed the refractive index measured below the gap by 3% on average."}, "notes": ["HSE06 can open a false gap in a magnetic chalcogenide, pnictide or intermetallic compound of V, Cr, Fe, Co or Ni that is really a metal, or make a real gap far too wide: in one of our tests three times the measured one.", "The onsets share the error of HSE06's gap. In our tests on 44 magnetic insulators of 3d metals, HSE06 missed the measured gap, mostly an edge of absorption, by 0.7 eV on average, and was usually too wide.", "Coordinates of k are in the reciprocal axes of the conventional cell.", "The remaining notes are on the crystal's structure and ground state.", "r²SCAN can choose the wrong magnetic order, or give one to a crystal that really has none."], "caution": "Some of these results are doubtful; see the notes after them.", "structure": {"cell": {"a": 6.543, "b": 7.079, "c": 8.098}, "sites": [["Ag", "4i", 0, 0, 0.3138], ["Ba", "2b", 0.5, 0, 0], ["Cr", "2d", 0, 0.5, 0], ["S", "8k", 0.1844, 0.3134, 0.1577]], "relaxed_in": "r²SCAN", "starting_structure": "a calculated one from the Open Quantum Materials Database"}, "values": {"refractive_index_at_long_wavelengths": 2.96, "electronic_permittivity": 8.77, "refractive_index_at_589_nm": 2.72, "refractive_index_at_589_nm_by_polarisation": {"along a": 2.86, "along b": 2.61, "along c": 2.68}, "birefringence_at_long_wavelengths": 0.278, "birefringence_at_589_nm": 0.252, "abbe_number": null, "onset_of_direct_absorption_at_1_per_μm_eV": 0.83, "onset_above_band_gap_eV": 0.22, "onset_of_direct_absorption_at_10_per_μm_eV": 1.34, "direct_absorption_at_589_nm_per_μm": 14, "efficiency_of_an_ideal_solar_cell_0.5_μm_thick_by_direct_absorption_percent": 17.1}, "ground_state": {"method": "r²SCAN", "program": "dft", "energy_above_hull_meV_per_atom": 73, "magnetic_order": "ferromagnetic", "kind_of_order_is_decided_in_this_method": false}, "notes_on_the_results": {"notes": ["Every transition is moved up by 0.39 eV, which makes the least direct gap 0.70 eV, as in HSE06. The band gap in HSE06 is 0.61 eV, and without phonons nothing is absorbed between the two.", "The transition across r²SCAN's least direct gap, at the zone-boundary point k = (0, 0, 1), is weak: its Kane energy 2|p|²/m is 0.09 eV, as a mean over polarisations (0.27 along a, 0.00 along b and 0.00 along c). The first transition at that point whose mean Kane energy is 1 eV or more lies 2.45 eV higher.", "Some polarisation reaches 1 per μm at 0.72 eV, and at 1.11 eV all of them do, a spread of 0.38 eV. By axis, it is first reached at 0.72 eV along a, 0.82 eV along b and 1.11 eV along c.", "Up to 8 eV, the mean ε₂, smoothed by 0.1 eV, has peaks of 5.1 at 1.5 eV and 7.2 at 4.4 eV.", "Light of 589 nm lies above the direct gap, so the index there is the real part of a complex one, which we haven't tested and which can change fast with the wavelength. The mean index doesn't rise from 656 nm to 486, where it is 2.89 and 2.72, so it has no Abbe number.", "Sunlight (AM1.5G) offers 62.0 mA/cm² above the band gap of 0.61 eV, of which a film 500 nm thick on a mirror, with no reflection at its front, absorbs 55.4 by direct transitions. With only the radiative loss of a perfect absorber with that gap, a film's efficiency would be 17.1%. That is as uncertain as the absorption near the edge.", "The shift exceeds the gap that it corrects, so the strength of the absorption near the edge is uncertain. Where that absorption is strong, the index is uncertain too, even at long wavelengths. In a magnet one shift for all transitions is crude, and those within an ion's own shell, which colour many such crystals, are missing.", "The remaining notes are on the crystal's structure and ground state.", "The magnetic order is undecided, since the lowest states are too close to rank with confidence.", "Calculated moments can open a gap as narrow as this crystal's in one that is really a metal, as r²SCAN's do in TaSe₂, though a real gap may also be wider."]}, "run_times": {"this_property": ["HSE06 single point with band energies, 3 runs (8 atoms, 45 k-points, spin-polarised): from 35 s to 37 s (both of those: bands at 8 k-points) on 16 vCPUs (AMD EPYC), summing to 1.8 min.", "PBEsol+U single point, 4 runs (8 atoms, 16 k-points, spin-polarised): 7 to 8 s each on 4 vCPUs (AMD EPYC), summing to 31 s.", "PBEsol+U search for the lowest filling of the orbitals (8 atoms, 16 k-points, spin-polarised, light settings): 16 s on 4 vCPUs (AMD EPYC).", "r²SCAN single point with independent-particle optics (8 atoms, 6×6×6 k-mesh, 90 bands, k·p interpolation between the k-points, spin-polarised): 1.7 min on 4 vCPUs (AMD EPYC).", "r²SCAN single point with independent-particle optics (8 atoms, 6×6×6 k-mesh, 1 k-point for the optics, 21 empty bands, spin-polarised): 82 s on 4 vCPUs (AMD EPYC).", "Together these used 44 vCPU-minutes."]}}